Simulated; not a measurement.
{"material": "MgPd on 3C-SiC(001)", "family": "contacts to silicon carbide", "design": {"semiconductor": "3C-SiC", "face": "(001)", "contact": "MgPd"}, "name": "MgPd on 3C-SiC(001)", "semiconductor": "3C-SiC", "semiconductor_face": "(001)", "contact": "MgPd", "contact_structure": "relaxed from COD 1538006", "contact_space_group": "Pm-3m", "spin": "none, so any magnetic order is left out", "terminating_element": null, "segregated_element": null, "method": "Periodic cells of alternating semiconductor and contact, each with two interfaces and its own orientation of the contact, which takes the strain. The learned potential PET-MAD chose each cell's endings and arrangement. Our DFT code then relaxed all but the semiconductor's middle in r²SCAN (PAW, 480 eV). A barrier joins r²SCAN's Fermi level to the bulk's HSE06 band edges through the electrostatic potential in that middle, with spin–orbit coupling in the valence edge. It and the interface energy are means of the cell's two interfaces. The interface energy is against the bulk semiconductor and the strained contact, whose strain energy is the learned potential's, at the chemical potentials given, which are in the middle of any range that is left free, and against the pure element for any added atoms. That with no reservoir has each cell at the potentials that favour it least, of those that the two crystals allow. A relaxation has settled once its forces are under 0.12 eV/Å and the next step promises under 0.03 eV, or once they are under 0.35 eV/Å and two steps have gained under 0.03 eV.", "check_against_measurements": {"summary": "This method failed its comparison with measurements on such contacts. Against 8 published barriers of cleanly laid or reacted contacts on bare 6H-SiC, it was 0.39 eV off (root mean square), and 0.18 eV too high on average. Seven more, on oxygen-covered 3C-SiC, were 0.71 eV too low. Over all 15, the difference between two contacts was 0.51 eV off, which is worse than the 0.41 eV of predicting none, and had the right sign in only 12 of 23 pairs that differ by 0.2 eV or more. Most compounds, and interface energies, are unchecked. The calculated gaps are 0.11 to 0.14 eV under the measured ones in Hara's thesis (Kyoto University). So these values are this method's, and aren't known to be a real contact's.", "properties": {}}, "notes": ["with one cell, the barrier is that of the arrangement found, and another search could give a different one", "every interface is clean and at 0 K; the search lets the outer 3 to 4 Å of each crystal mix, which for a reactive metal can take up most or all of the contact, as that may be only 11 Å thick", "the search is short and can miss the lowest arrangement, and the barriers have no image lowering or band bending", "the k-mesh is shifted to leave out the zone's centre, so states at a band's very edge aren't sampled; a negative barrier means that the Fermi level lies in the band, and its size is rough", "VASP supplied the band edges' small steps from the k-mesh to the true extrema, and the spin–orbit shift"], "electron_barrier_eV": 0.72, "hole_barrier_eV": 1.5, "hse06_band_gap_eV": 2.22, "interface_energy_J_per_m2": 0.9, "interface_energy_with_no_reservoir_J_per_m2": 1.81, "values_are": "means over the cells", "cells_without_a_result": 0, "barrier_standard_error_eV": 0.27, "barrier_standard_error_is": "from the 0.27 eV by which such a contact's cells usually scatter", "chemical_potentials_against_the_elements_eV": {"Si": -0.36, "C": -0.36, "Mg": -0.72, "Pd": -0.72}, "cells": [{"contact_face": "(100)", "contact_strains_percent": [-2.4, -2.4], "area_angstrom2": 37.9, "formula": "C36Mg16Pd20Si40", "electron_barrier_eV": 0.72, "hole_barrier_eV": 1.5, "interface_energy_J_per_m2": 0.9, "k_mesh": [4, 4, 1], "largest_force_eV_per_angstrom": 0.052, "relaxation_settled": true, "thickest_mixed_layer_angstrom": 0.0, "contact_atoms": 36, "contact_atoms_over_3.6_angstrom_from_the_semiconductors": 28, "structure_from_the_learned_potential": {"lattice_angstrom": [[6.157, 0.0, 0.0], [0.0, 6.157, 0.0], [-0.016, -0.019, 36.274]], "species": ["Pd", "Pd", "Pd", "Pd", "Mg", "Mg", "Mg", "Mg", "Pd", "Pd", "Pd", "Pd", "Si", "Si", "Si", "Si", "C", "C", "C", "C", "Si", "Si", "Si", "Si", "C", "C", "C", "C", "Si", "Si", "Si", "Si", "C", "C", "C", "C", "Si", "Si", "Si", "Si", "C", "C", "C", "C", "Si", "Si", "Si", "Si", "C", "C", "C", "C", "Si", "Si", "Si", "Si", "C", "C", "C", "C", "Si", "Si", "Si", "Si", "C", "C", "C", "C", "Si", "Si", "Si", "Si", "C", "C", "C", "C", "Si", "Si", "Si", "Si", "C", "C", "C", "C", "Si", "Si", "Si", "Si", "Pd", "Pd", "Pd", "Pd", "Mg", "Mg", "Mg", "Mg", "Pd", "Pd", "Pd", "Pd", "Mg", "Mg", "Mg", "Mg", "Pd", "Pd", "Pd", "Pd", "Mg", "Mg", "Mg", "Mg"], "cartesian_positions_angstrom": [[3.082, 1.547, -15.429], [0.003, 4.626, -15.429], [0.003, 1.547, -15.429], [3.082, 4.626, -15.429], [1.542, 3.087, -13.812], [1.542, 6.166, -13.812], [4.62, 6.166, -13.812], [4.62, 3.087, -13.812], [3.08, 4.626, -12.169], [0.002, 1.548, -12.169], [0.002, 4.626, -12.169], [3.08, 1.548, -12.169], [4.618, 4.624, -10.366], [1.54, 4.624, -10.366], [1.54, 1.546, -10.366], [4.618, 1.546, -10.366], [4.617, 6.163, -9.26], [1.538, 3.084, -9.259], [4.618, 3.084, -9.26], [1.539, 6.163, -9.26], [3.079, 3.083, -8.172], [-0.0, 3.083, -8.171], [3.078, 6.162, -8.173], [6.157, 0.004, -8.173], [3.078, 1.543, -7.085], [-0.001, 1.542, -7.085], [3.077, 4.622, -7.086], [-0.001, 4.623, -7.084], [4.617, 1.542, -5.991], [1.539, 1.542, -5.991], [4.616, 4.619, -5.991], [1.539, 4.62, -5.99], [1.539, 0.002, -4.901], [1.539, 3.08, -4.901], [4.618, 0.002, -4.902], [4.618, 3.08, -4.901], [3.079, 3.079, -3.81], [3.079, 0.0, -3.81], [6.157, 3.079, -3.81], [6.157, 0.0, -3.81], [3.079, 4.618, -2.721], [3.079, 1.539, -2.721], [6.157, 4.618, -2.721], [6.157, 1.539, -2.721], [4.618, 1.539, -1.633], [4.618, 4.618, -1.633], [1.539, 1.539, -1.633], [1.539, 4.618, -1.633], [4.618, 3.079, -0.544], [4.618, 0.0, -0.544], [1.539, 3.079, -0.544], [1.539, 0.0, -0.544], [0.0, 0.0, 0.544], [0.0, 3.079, 0.544], [3.079, 0.0, 0.544], [3.079, 3.079, 0.544], [0.0, 1.539, 1.633], [0.0, 4.618, 1.633], [3.079, 1.539, 1.633], [3.079, 4.618, 1.633], [1.539, 4.618, 2.721], [1.539, 1.539, 2.721], [4.618, 4.618, 2.721], [4.618, 1.539, 2.721], [1.539, 0.0, 3.81], [1.539, 3.079, 3.81], [4.618, 0.0, 3.81], [4.618, 3.079, 3.81], [3.079, 3.077, 4.899], [3.079, -0.001, 4.899], [6.157, 3.077, 4.899], [6.157, -0.002, 4.9], [6.158, 1.538, 5.993], [3.079, 1.537, 5.993], [6.158, 4.616, 5.994], [3.079, 4.616, 5.994], [1.54, 1.536, 7.082], [4.619, 1.536, 7.082], [4.619, 4.615, 7.083], [1.54, 4.615, 7.083], [4.619, 3.076, 8.172], [1.54, 3.075, 8.172], [4.618, -0.003, 8.172], [1.54, -0.003, 8.172], [3.08, 3.073, 9.278], [6.159, 3.073, 9.278], [6.159, 6.152, 9.278], [3.08, 6.152, 9.278], [6.146, 4.61, 11.077], [3.067, 1.531, 11.077], [3.067, 4.61, 11.077], [6.146, 1.531, 11.077], [1.525, 3.071, 12.721], [1.525, 6.15, 12.721], [4.604, 3.071, 12.721], [4.604, 6.15, 12.721], [3.065, 4.609, 14.338], [6.144, 1.53, 14.338], [3.065, 1.53, 14.338], [6.144, 4.609, 14.338], [1.526, 6.148, 15.97], [1.526, 3.069, 15.97], [4.604, 6.148, 15.97], [4.604, 3.069, 15.97], [3.065, 1.529, 17.593], [3.065, 4.607, 17.593], [6.144, 1.529, 17.593], [6.144, 4.607, 17.593], [1.525, 6.146, 19.214], [1.525, 3.068, 19.214], [4.604, 6.146, 19.214], [4.604, 3.068, 19.214]]}, "structure_relaxed_in_r2scan": {"lattice_angstrom": [[6.157, 0.0, 0.0], [0.0, 6.157, 0.0], [-0.012, -0.011, 36.28]], "species": ["Pd", "Pd", "Pd", "Pd", "Mg", "Mg", "Mg", "Mg", "Pd", "Pd", "Pd", "Pd", "Si", "Si", "Si", "Si", "C", "C", "C", "C", "Si", "Si", "Si", "Si", "C", "C", "C", "C", "Si", "Si", "Si", "Si", "C", "C", "C", "C", "Si", "Si", "Si", "Si", "C", "C", "C", "C", "Si", "Si", "Si", "Si", "C", "C", "C", "C", "Si", "Si", "Si", "Si", "C", "C", "C", "C", "Si", "Si", "Si", "Si", "C", "C", "C", "C", "Si", "Si", "Si", "Si", "C", "C", "C", "C", "Si", "Si", "Si", "Si", "C", "C", "C", "C", "Si", "Si", "Si", "Si", "Pd", "Pd", "Pd", "Pd", "Mg", "Mg", "Mg", "Mg", "Pd", "Pd", "Pd", "Pd", "Mg", "Mg", "Mg", "Mg", "Pd", "Pd", "Pd", "Pd", "Mg", "Mg", "Mg", "Mg"], "cartesian_positions_angstrom": [[3.079, 1.544, -15.422], [0.001, 4.622, -15.422], [0.001, 1.544, -15.422], [3.079, 4.622, -15.422], [1.54, 3.083, -13.82], [1.54, 6.161, -13.82], [4.618, 6.161, -13.82], [4.618, 3.083, -13.82], [3.079, 4.621, -12.195], [0.0, 1.543, -12.195], [0.0, 4.621, -12.195], [3.079, 1.543, -12.195], [4.618, 4.619, -10.353], [1.54, 4.619, -10.353], [1.54, 1.54, -10.353], [4.618, 1.54, -10.353], [4.618, 6.158, -9.266], [1.54, 3.079, -9.266], [4.618, 3.079, -9.266], [1.54, 6.158, -9.266], [3.079, 3.08, -8.178], [0.001, 3.08, -8.179], [3.079, 6.158, -8.178], [6.157, 0.001, -8.179], [3.08, 1.54, -7.086], [0.002, 1.54, -7.087], [3.08, 4.619, -7.085], [0.002, 4.619, -7.086], [4.62, 1.54, -5.994], [1.54, 1.54, -5.994], [4.62, 4.618, -5.993], [1.54, 4.618, -5.993], [1.539, 0.001, -4.902], [1.539, 3.079, -4.901], [4.618, 0.001, -4.902], [4.618, 3.079, -4.902], [3.079, 3.079, -3.81], [3.079, 0.0, -3.81], [6.157, 3.079, -3.81], [6.157, 0.0, -3.81], [3.079, 4.618, -2.721], [3.079, 1.539, -2.721], [6.157, 4.618, -2.721], [6.157, 1.539, -2.721], [4.618, 1.539, -1.633], [4.618, 4.618, -1.633], [1.539, 1.539, -1.633], [1.539, 4.618, -1.633], [4.618, 3.079, -0.544], [4.618, 0.0, -0.544], [1.539, 3.079, -0.544], [1.539, 0.0, -0.544], [0.0, 0.0, 0.544], [0.0, 3.079, 0.544], [3.079, 0.0, 0.544], [3.079, 3.079, 0.544], [0.0, 1.539, 1.633], [0.0, 4.618, 1.633], [3.079, 1.539, 1.633], [3.079, 4.618, 1.633], [1.539, 4.618, 2.721], [1.539, 1.539, 2.721], [4.618, 4.618, 2.721], [4.618, 1.539, 2.721], [1.539, 0.0, 3.81], [1.539, 3.079, 3.81], [4.618, 0.0, 3.81], [4.618, 3.079, 3.81], [3.078, 3.078, 4.902], [3.078, -0.0, 4.902], [6.157, 3.078, 4.902], [6.157, -0.001, 4.902], [6.156, 1.539, 5.995], [3.078, 1.539, 5.994], [6.156, 4.617, 5.995], [3.078, 4.617, 5.995], [1.538, 1.538, 7.087], [4.617, 1.538, 7.087], [4.617, 4.617, 7.088], [1.538, 4.617, 7.088], [4.616, 3.077, 8.175], [1.538, 3.077, 8.175], [4.616, -0.001, 8.175], [1.538, -0.001, 8.175], [3.077, 3.077, 9.262], [6.155, 3.077, 9.262], [6.155, 6.155, 9.262], [3.077, 6.155, 9.262], [6.15, 4.615, 11.104], [3.072, 1.537, 11.104], [3.072, 4.615, 11.104], [6.15, 1.537, 11.104], [1.53, 3.075, 12.73], [1.53, 6.153, 12.73], [4.609, 3.075, 12.73], [4.609, 6.153, 12.73], [3.069, 4.613, 14.332], [6.147, 1.534, 14.332], [3.069, 1.534, 14.332], [6.147, 4.613, 14.332], [1.529, 6.151, 15.974], [1.529, 3.073, 15.974], [4.607, 6.151, 15.974], [4.607, 3.073, 15.974], [3.067, 1.533, 17.596], [3.067, 4.612, 17.596], [6.146, 1.533, 17.596], [6.146, 4.612, 17.596], [1.528, 6.15, 19.218], [1.528, 3.072, 19.218], [4.606, 6.15, 19.218], [4.606, 3.072, 19.218]]}}], "notes_on_the_results": {"notes": ["the search could add or remove atoms at the chemical potentials given, as if from a reservoir, and the interface energy includes what that gained; had the two crystals been their only source, with pure elements left over, the same cells would give 1.81 J/m², or less if those elements reacted in turn"]}, "run_times": ["structure search with the learned potential PET-MAD, 3 runs (112 to 162 atoms): 425 to 664 s each on 16 vCPUs (AMD EPYC, Intel Xeon).", "r²SCAN relaxation in our DFT code (112 atoms): 178 s on 16 vCPUs (Intel Xeon).", "r²SCAN single point in our DFT code (112 atoms): 191 s on 16 vCPUs (Intel Xeon)."]}